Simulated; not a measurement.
{"formula": "Y6TeSe3S2", "space_group": "C2/m", "property": "optical response and colour of a metal", "method": {"name": "r²SCAN", "program": "dft", "known_error": "In our tests on 21 metals, its reflectance near 633 nm missed the measured one by 4 percentage points in the median, but by 19 to 28 in copper, TiN and AuAl₂, and in an earlier test by 38 in VN."}, "notes": ["The spectrum is that of independent particles, without local fields or spin–orbit coupling. The free electrons' damping isn't calculated, but taken as 0.1 eV. The transitions between bands are smeared by 0.1 eV, and their lifetimes, which would smooth peaks and dips, are left out.", "A reflectance is a flat surface's at normal incidence, and the colour is that of its mirror reflection in daylight. They and ε are means over polarisations. The film is free-standing and has that mean ε, and the sunlight is AM1.5G. The sphere is far smaller than the wavelength, and a value for a range is a mean over photon energy.", "The lowest plasmon is taken as the first energy at which ε₁ rises through zero with an ε₂ under 2, or under 5 if that zero is sharp. The strongest peak of energy loss can lie far higher."], "structure": {"cell": {"a": 17.797, "b": 4.056, "c": 8.192, "beta": 103.64}, "sites": [["Y", "4i", 0.1716, 0, 0.5704], ["Y", "4i", 0.1746, 0, 0.1138], ["Y", "4i", 0.4877, 0, 0.7254], ["Te", "2a", 0, 0, 0], ["Se", "2c", 0, 0, 0.5], ["Se", "4i", 0.3384, 0, 0.1645], ["S", "4i", 0.3298, 0, 0.6609]], "relaxed_in": "r²SCAN", "starting_structure": "a calculated one from the Alexandria database"}, "values": {"unscreened_plasma_energy_of_free_electrons_eV": 3.66, "least_unscreened_plasma_energy_over_polarisations_eV": 3.01, "polarisation_of_plasmon_and_onset": "in the direction in which the crystal conducts best", "lowest_plasmon_eV": 2.73, "interband_onset_eV": null, "width_of_clear_window_above_plasmon_eV": 0.0, "reflectance_percent": {"450 nm": 24, "550 nm": 53, "633 nm": 65, "650 nm": 66}, "permittivity_at_633_nm": {"ε1": -6.0, "ε2": 5.6}, "interband_ε2": {"0.5 eV": 67, "0.75 eV": 32, "1 eV": 24, "1.25 eV": 16, "1.5 eV": 8.7, "2 eV": 5.0, "3 eV": 1.8, "5 eV": 6.2}, "plasmonic_quality_−ε1/ε2_at_633_nm": 1.1, "colour_CIELAB": {"L*": 78, "a*": 0, "b*": 34, "C*": 34}, "sunlight_absorbed_by_an_opaque_piece_percent": 39, "daylight_through_a_10_nm_film_percent": 64, "width_of_hyperbolic_range_eV": 0.0, "absorption_of_a_small_sphere_in_water_um2_per_um3": {"400 to 700 nm": 45, "700 to 1350 nm": 7.2}, "mean_interband_ε2_from_800_to_2500_nm": 25}, "ground_state": {"method": "r²SCAN", "program": "dft", "energy_above_hull_meV_per_atom": 55, "magnetic_order": "none"}, "notes_on_the_results": {"notes": ["The free electrons' plasma energy is 3.66 eV (4.1 along b, 3.8 at 25° from a and 3.0 at 11° from c). The plasmon is given for light polarised in the direction in which the crystal conducts best. With the transitions between bands, the lowest plasmon lies at 2.73 eV, where that polarisation's ε₁ rises through zero and ε₂, with the free electrons' part, is 1.7.", "For light polarised in the direction in which the crystal conducts best, the ε₂ of the transitions between bands is already over 1 at 0.3 eV, the lowest energy that is looked at, so no onset is given. It is over 1 at the plasmon, so no clear window, in which it would stay under 1, opens there.", "At 633 nm, by axis, ε is −7.8 + 9.1i at 6° from c, −5.7 + 3.0i along b and −4.6 + 4.7i nearly perpendicular to the bc plane. Depending on the polarisation, the reflectance runs from 59 to 72%, a contrast of 13 points.", "Between 0.5 and 5 eV, a small sphere of it in water absorbs with its most prominent peak at 2.28 eV, where its cross-section for each volume is 66 μm² per μm³ and ε is −2.7 + 2.4i for the polarisation that absorbs most. The sphere's plasmon needs ε₁ near −3.5 and a small ε₂.", "From 7.37 eV to 7.58 eV, ε₁ is negative for one polarisation and positive for another, and that is the widest of several such stretches. But to count as hyperbolic it has to be larger in size than ε₂ in both, and no such range is 0.05 eV wide. Within that stretch it comes nearest at 7.50 eV, where ε is −0.24 + 6.8i nearly perpendicular to the bc plane and 0.26 + 7.0i along b."]}, "run_times": {"this_property": ["r²SCAN single point with independent-particle optics (12 atoms, 240 k-points, 120-point k-mesh for the optics, 182 bands, k·p interpolation between the k-points): 51 s on 16 vCPUs (AMD EPYC)."]}}